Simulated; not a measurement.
{"formula": "In2O3", "space_group": "Ia-3", "property": "Raman spectrum", "method": {"name": "harmonic modes at Γ, from force constants, Born charges and Raman tensors by perturbation theory in r²SCAN, with Placzek's formula for a powder's areas at 532 nm and 300 K, off resonance", "program": "The DFT code, with our own scripts for the modes, their symmetries and their areas", "known_error": "In our tests on 40 insulators, half of 110 measured Raman lines were met within 1.4%, and nine in ten within 7%; the line of largest area was the one that is measured strongest in 8 of 10 crystals (whose spectra we took from memory), and no efficiency was set against a measured one."}, "notes": ["Strongest means of largest area. Widths aren't calculated, and a narrow line may stand taller.", "The remaining notes are on the crystal's structure and ground state.", "The gap of an oxide of Zn, Cd, In or tetravalent Sn in r²SCAN is often half the real one."], "caution": "Some of these results are doubtful; see the notes after them.", "structure": {"cell": {"a": 10.158}, "sites": [["In", "8a", 0, 0, 0], ["In", "24d", 0.2839, 0, 0.25], ["O", "48e", 0.0954, 0.1401, 0.6321]], "relaxed_in": "r²SCAN", "starting_structure": "a measured one from the Crystallography Open Database"}, "values": {"lines_allowed_by_symmetry": 22, "strongest_line_cm-1": 304, "strongest_line_percent_of_area": 26, "strongest_line_efficiency_1e-9_per_cm_per_sr": 38, "total_efficiency_1e-9_per_cm_per_sr": 140, "lines": [{"frequency_cm-1": 109, "symmetry": "Tg", "area_percent_of_strongest": 11, "kinetic_energy_and_motion": "In 94%"}, {"frequency_cm-1": 133, "symmetry": "Ag", "area_percent_of_strongest": 88, "kinetic_energy_and_motion": "In 90%"}, {"frequency_cm-1": 304, "symmetry": "Tg", "area_percent_of_strongest": 100, "kinetic_energy_and_motion": "O 95%; stretches In–O"}, {"frequency_cm-1": 304, "symmetry": "Ag", "area_percent_of_strongest": 53, "kinetic_energy_and_motion": "O 93%; stretches In–O"}, {"frequency_cm-1": 311, "symmetry": "Eg", "area_percent_of_strongest": 11, "kinetic_energy_and_motion": "O 99%; stretches In–O"}, {"frequency_cm-1": 361, "symmetry": "Tg", "area_percent_of_strongest": 58, "kinetic_energy_and_motion": "O 94%; stretches In–O"}, {"frequency_cm-1": 489, "symmetry": "Ag", "area_percent_of_strongest": 33, "kinetic_energy_and_motion": "O 98%; stretches In–O"}, {"frequency_cm-1": 620, "symmetry": "Tg", "area_percent_of_strongest": 15, "kinetic_energy_and_motion": "O 97%; stretches In–O"}], "other_lines_cm-1": [118, 153, 169, 205, 211, 314, 384, 392], "optical_modes_by_where_symmetry_allows_them": {"Raman": "4Ag + 4Eg + 14Tg", "infrared": "16Tu", "neither Raman nor infrared": "5Au + 5Eu"}, "mean_electronic_permittivity": 4.32}, "measured": ["The measured highest Raman-active phonon that isn't an LO mode is 636 cm⁻¹, at 10 K, by Raman spectroscopy, on a single crystal (Feldl et al., arXiv:2104.08092, 2021).", "A measured frequency includes anharmonicity, which a harmonic one leaves out, and a mode that the measurement doesn't see can lie higher.", "Measured: electronic permittivity 4.6 (bixbyite).", "Measured: electronic permittivity 4.08 (single crystal)."], "ground_state": {"method": "r²SCAN", "program": "dft", "energy_above_hull_meV_per_atom": 0, "magnetic_order": "none"}, "notes_on_the_results": {"notes": ["Of the 22 lines, 8 are described in full, and 6 of the highest aren't listed at all. What is described has about 97% of the area, and takes in the 8 strongest.", "The line at 133 cm⁻¹ is 88% as strong as the strongest, so a small error could make them change places.", "With a least direct gap of only 1.66 eV in r²SCAN, the Raman strengths are rough, and in our test a gap of 1.2 eV gave ZnO the wrong strongest line. They grow fast as a gap narrows, so any error in the gap shows in them, and a laser of 2.33 eV that is near the real gap, or above it, gives other strengths, by resonance.", "A separate calculation of its harmonic spectrum, by frozen waves, found no imaginary mode at its own wavevectors."]}, "run_times": {"this_property": ["r²SCAN DFPT Γ-point phonons, permittivity and Born charges with their ground state (40 atoms, 3×3×3 k-mesh, 6×6×6 k-mesh for the field's response in a reduced basis): 3.2 min on one H100 GPU.", "r²SCAN DFPT Raman tensors and χ⁽²⁾ with their ground state (40 atoms, 3×3×3 k-mesh, 6×6×6 k-mesh for the field's response in a reduced basis): 22 min on 32 vCPUs (AMD EPYC).", "Together these used 11 vCPU-hours and 3.2 min of an H100."]}}